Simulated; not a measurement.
{"formula": "V5Mo4Ni", "space_group": "P4/mmm", "property": "magnetic ordering temperature, exchange couplings and magnons", "method": {"name": "r²SCAN linear response, with a classical Monte Carlo", "program": "The DFT code and UppASD 6.0.2"}, "notes": ["The spins are turned slightly, with all the electrons free to relax, and the energy is mapped on E = −Σ J e·e over pairs of unit vectors, so a positive J favours parallel spins.", "The model leaves out anisotropy, which can hold a collinear order against a small gain.", "The Curie–Weiss temperature is much rougher than an ordering temperature, and can have the wrong sign where couplings compete.", "A coupling's neighbours are the number of such pairs that an atom of its first site has, on average.", "An element's sites are numbered as they come in the structure.", "The remaining notes are on the crystal's structure and ground state.", "r²SCAN can give a metal moments that are too large, or that the real one lacks, and can choose the wrong order."], "caution": "Some of these results are doubtful; see the notes after them.", "structure": {"cell": {"a": 3.053, "c": 14.92}, "sites": [["V", "1a", 0, 0, 0], ["V", "2g", 0, 0, 0.2058], ["V", "2g", 0, 0, 0.4062], ["Mo", "2h", 0.5, 0.5, 0.1023], ["Mo", "2h", 0.5, 0.5, 0.3082], ["Ni", "1d", 0.5, 0.5, 0.5]], "relaxed_in": "r²SCAN", "starting_structure": "a calculated one from the Alexandria database"}, "values": {"curie_temperature_K": null, "mean_field_temperature_K": null, "curie_weiss_temperature_K": 210, "model_keeps_the_order": false, "magnon_bandwidth_meV": null, "mean_spins_with_what_they_induce_μB": {"V3": 0.75}, "chief_couplings": [{"pair": "V3–V3", "distance_Å": 2.8, "neighbours": 1, "J_meV": 12.7}, {"pair": "V3–V3", "distance_Å": 3.05, "neighbours": 4, "J_meV": -0.5}, {"pair": "V3–V3", "distance_Å": 4.14, "neighbours": 4, "J_meV": 2.9}, {"pair": "V3–V3", "distance_Å": 4.32, "neighbours": 4, "J_meV": 4.0}, {"pair": "V3–V3", "distance_Å": 5.14, "neighbours": 4, "J_meV": 3.7}, {"pair": "V3–V3", "distance_Å": 7.38, "neighbours": 8, "J_meV": 0.21}, {"pair": "V3–V3", "distance_Å": 14.88, "neighbours": 4, "J_meV": 0.18}]}, "ground_state": {"method": "r²SCAN", "program": "dft", "energy_above_hull_meV_per_atom": 47, "magnetic_order": "ferromagnetic", "kind_of_order_is_decided_in_this_method": false}, "notes_on_the_results": {"notes": ["In this calculation it is a metal. The moments on Mo2 (0.12 μB) and Ni (0.44 μB) count as induced, and not as spins. Induced moments are by Hirshfeld's partitioning.", "All of one atom's couplings add up to: V3 +54.3 meV. The model fades them out between 12 and 24 Å, and each sum is of the faded ones, though the chief couplings are given whole.", "Cooled in UppASD, the model ends in another collinear order, 0.31 meV per spin below this order. That gain is 1.1% of the cooled state's energy. In that state the V3–V3 pairs at 12.87 Å that are parallel in this order have a mean cosine of −1.00, and the V3–V3 pairs at 14.88 Å that are parallel in this order have a mean cosine of −1.00.", "In a classical Monte Carlo (UppASD) the cooled state orders at 154 K, against 212 K in mean field. Since that state isn't the collinear order that was calculated, neither of its temperatures is given as a value. In one direction its order has next to no stiffness, since its layers or chains are hardly coupled or since couplings cancel, and a lone layer or chain of such spins never quite orders. So the Monte Carlo's figure is only an estimate: the temperature at which the order spreads across the finite sample that was simulated, or across one of its layers. Whether and where the real crystal orders would depend on its anisotropy and on quantum fluctuations, which are left out.", "The response is on a k-mesh of 648 points, with a smearing of 0.1 eV.", "A metal's distant couplings converge slowly. In our test on 142 metals of up to 16 atoms, by the force theorem, a k-mesh 1.5 times as fine, with the couplings faded out by 36 Å, changed the mean-field temperature by a median 1%. It changed those stiffnesses and magnon speeds that we would give as values by a median 3%, and one in ten by over 14%, and it reversed the order's stability against small turns in 9 of the metals.", "The remaining notes are on the crystal's structure and ground state.", "The magnetic order is undecided, since the lowest states are too close to rank with confidence."]}, "run_times": {"this_property": ["r²SCAN single point (10 atoms, 98 k-points, spin-polarised, light settings): 11 s on 4 vCPUs (AMD EPYC).", "r²SCAN single point with exchange couplings (10 atoms, 648 k-points, spin-polarised): 10 min on 8 vCPUs (Intel Xeon).", "UppASD, classical Heisenberg Monte Carlo temperature scan with the model's ground state (2 spins and 853 couplings per cell, supercells of some thousands of spins): 17 min on 2 vCPUs (AMD EPYC).", "Together these used 2.0 vCPU-hours."]}}